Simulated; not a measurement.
{"formula": "Pr4Ni7In8", "space_group": "Cmmm", "property": "Bader charges", "method": {"name": "r²SCAN, with Bader's analysis of the density", "program": "our DFT code", "known_error": "In our tests on ten compounds of lanthanides with 4f in the core, our DFT code's charge on the lanthanide was 0.03 to 0.08 e higher than VASP's, and no other element's differed by more."}, "notes": ["Sites are numbered by element in the order of the structure's list, and are given only where an element's atoms differ by 0.05 e or more.", "A Bader charge is not an oxidation state: in a salt it's usually smaller, and in an alloy it also counts how the atoms share the space.", "Our own script averages the atoms' charges, and gives any maximum of the density on a bond between two like atoms of a non-metal or metalloid to those atoms.", "Electrons between the atoms, as in an electride, count as an atom's unless the density has a maximum there.", "The remaining notes are on the crystal's structure and ground state.", "Pr is calculated as trivalent, with its 4f electrons held in the core, so their moment and levels are left out. Its PAW file is pslibrary's, regenerated with an added f projector that was set by agreement with VASP."], "values": {"mean_charges_e": {"Pr": 1.44, "Ni": -0.62, "In": -0.18}, "charges_of_unlike_sites_e": {"Pr1": 1.49, "Pr2": 1.53, "Pr3": 1.38, "Ni1": -0.4, "Ni2": -0.69, "Ni3": -0.53, "Ni4": -0.74, "In1": 0.09, "In2": -0.16, "In3": -0.18, "In4": -0.13, "In5": -0.34, "In6": -0.29, "In7": -0.09}, "mean_basin_volumes_Å3": {"Pr": 21.5, "Ni": 16.4, "In": 22.8}}, "structure": {"cell": {"a": 14.662, "b": 24.032, "c": 4.353}, "sites": [["Pr", "4g", 0.3168, 0, 0], ["Pr", "4j", 0, 0.105, 0.5], ["Pr", "8p", 0.1714, 0.3235, 0], ["Ni", "4h", 0.1235, 0, 0.5], ["Ni", "8p", 0.1387, 0.153, 0], ["Ni", "8p", 0.1445, 0.0538, 0], ["Ni", "8q", 0.095, 0.4051, 0.5], ["In", "2a", 0, 0, 0], ["In", "2c", 0.5, 0, 0.5], ["In", "4i", 0, 0.2211, 0], ["In", "4i", 0, 0.4133, 0], ["In", "4j", 0, 0.3104, 0.5], ["In", "8q", 0.1582, 0.2155, 0.5], ["In", "8q", 0.2251, 0.0936, 0.5]], "relaxed_in": "r²SCAN", "starting_structure": "a calculated one from the Materials Project"}, "ground_state": {"method": "r²SCAN", "program": "our DFT code", "energy_above_hull_meV_per_atom": 2, "magnetic_order_without_4f_moments": "none"}, "run_times": {"this_property": ["Our DFT code, r²SCAN single point with Bader charges (38 atoms, 112 k-points): 3.7 min on 16 vCPUs (Intel Xeon)."]}}